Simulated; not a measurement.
{"formula": "C5H8NO4Tl", "space_group": "P2_1", "property": "band gap under pressure", "method": {"name": "r²SCAN+rVV10, from cells of slightly less and more volume with the shape and atoms relaxed, at 0 K", "program": "dft", "known_error": "In our tests of r²SCAN on nine mostly stiff crystals without moments, the gap's dE/d ln V was on average 1.0 eV from the measured one and its dE/dP 7 meV per GPa, though a soft crystal's error per GPa can be many times that."}, "notes": ["Its molecules, chains or layers are only weakly bound to one another, so the modulus, and any slope per GPa, is rough.", "The slopes leave out spin–orbit coupling, which can change them.", "The remaining notes are on the crystal's structure and ground state.", "The gap in r²SCAN+rVV10 is typically 20 to 30% too narrow, by our tests.", "With spin–orbit coupling a gap in r²SCAN+rVV10 is usually too narrow, so it needn't be nearer the real one than the gap without."], "caution": "Some of these results are doubtful; see the notes after them.", "values": {"gap_slope_with_pressure_meV_per_GPa": 26.2, "gap_slope_with_log_volume_eV": -0.52, "least_direct_gap_slope_with_log_volume_eV": -0.22, "hydrostatic_bulk_modulus_GPa": 20.0}, "structure": {"cell": {"a": 9.367, "b": 5.289, "c": 15.175, "beta": 104.97}, "sites": [["Tl", "2a", 0.1764, -0.0088, 0.0808], ["Tl", "2a", 0.3138, 0.5004, 0.9097], ["C", "2a", 0.0057, 0.4873, 0.2265], ["C", "2a", 0.0121, 0.7448, 0.2719], ["C", "2a", 0.0485, 0.9915, 0.8767], ["C", "2a", 0.0674, 0.7286, 0.3754], ["C", "2a", 0.226, 0.6287, 0.4045], ["C", "2a", 0.2895, 0.6764, 0.6245], ["C", "2a", 0.4395, 0.8018, 0.6322], ["C", "2a", 0.4509, 0.9975, 0.7877], ["C", "2a", 0.473, 0.3322, 0.2686], ["C", "2a", 0.4753, 0.4975, 0.1104], ["O", "2a", 0.0581, 0.7814, 0.9175], ["O", "2a", 0.0816, 0.1994, 0.9175], ["O", "2a", 0.1742, 0.8061, 0.5916], ["O", "2a", 0.2474, 0.3961, 0.4134], ["O", "2a", 0.2889, 0.455, 0.6528], ["O", "2a", 0.3264, 0.795, 0.4145], ["O", "2a", 0.3378, 0.457, 0.0838], ["O", "2a", 0.4441, 0.0444, 0.9427], ["N", "2a", 0.0648, 0.9827, 0.4166], ["N", "2a", 0.419, 0.0479, 0.5833], ["H", "2a", 0.0059, 0.1061, 0.5986], ["H", "2a", 0.0399, 0.5637, 0.5971], ["H", "2a", 0.0669, 0.8589, 0.7482], ["H", "2a", 0.0836, 0.8729, 0.2459], ["H", "2a", 0.0983, 0.3292, 0.7443], ["H", "2a", 0.1043, 0.9614, 0.4866], ["H", "2a", 0.1141, 0.3952, 0.2433], ["H", "2a", 0.1343, 0.1127, 0.3976], ["H", "2a", 0.3354, 0.9415, 0.7784], ["H", "2a", 0.3671, 0.0156, 0.5158], ["H", "2a", 0.3578, 0.1764, 0.6098], ["H", "2a", 0.3635, 0.407, 0.2667], ["H", "2a", 0.4468, 0.1953, 0.7652], ["H", "2a", 0.4562, 0.142, 0.2395], ["H", "2a", 0.4787, 0.6345, 0.4148], ["H", "2a", 0.5033, 0.6813, 0.598]], "relaxed_in": "r²SCAN+rVV10", "starting_structure": "a measured one from the Crystallography Open Database"}, "ground_state": {"method": "r²SCAN+rVV10", "program": "dft", "energy_above_hull_meV_per_atom": 94, "band_gap_eV": 3.93, "band_gap_with_spin_orbit_eV": 3.77, "magnetic_order": "none"}, "notes_on_the_results": {"notes": ["With 2% less and more volume (steps of 0.02 in ln V), and the shape and atoms relaxed, the pressure changes by +0.42 and −0.37 GPa, which is a bulk modulus of 20.0 GPa. Each 1% of volume changes a by 0.26%, b by 0.28% and c by 0.59%, and the angles too.", "The r²SCAN+rVV10 gap changes by +10 meV when squeezed and by −11 meV when stretched, so dE/d ln V is −0.52 eV and dE/dP is 26.2 meV per GPa.", "The least direct gap changes by +6 meV when squeezed and by −3 meV when stretched, so its dE/d ln V is −0.22 eV and its dE/dP is 11.0 meV per GPa. The two sides differ, so that slope is rough.", "A slope of under 1 eV in the volume is within the method's error, so even its sign is unsure.", "The remaining notes are on the crystal's structure and ground state.", "The ground state's band edges weren't searched for again with spin–orbit coupling, so its gap with that may be too wide."]}, "run_times": {"this_property": ["r²SCAN+rVV10 relaxation in a fixed cell, 9 runs (76 atoms, 60 k-points): from 70 s (5 steps) to 5.7 min (6 steps) on 16 vCPUs, summing to 28 min.", "r²SCAN+rVV10 single point with band energies, 3 runs (76 atoms, 18 k-points): from 36 s (bands at 38 k-points) to 48 s (bands at 43 k-points) on 16 vCPUs (AMD EPYC), summing to 2.1 min.", "Together these used 7.9 vCPU-hours."]}}